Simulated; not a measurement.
{"title": "The binding of F–F pairs in Al", "host": {"structure": "face-centred cubic", "space_group": "Fm-3m (225)", "sites_in_the_supercell": 108, "its_shortest_side_Å": 12.0}, "method": "Plane-wave PAW DFT in VASP 6.6.1, at 0 K and with no zero-point energy, in one periodic supercell of the ideal crystal. The learned potential PET-MAD proposed starts, and r²SCAN relaxed them. PBEsol and RPBE are single points on those structures, scaled to each one's own volume, and might themselves prefer others. r²SCAN is corrected to a denser k-mesh, on which the other two ran self-consistently. All three share r²SCAN's correction for elastic images. Relaxations were at a fixed lattice, at 420 eV on a 2×2×2 shifted mesh. The pairs' began shaken, and any symmetry that they nearly ended with was then made exact. The guests' values are from final single points at 500 eV, on a 4×4×4 shifted mesh in r²SCAN, with Gaussian smearing of 0.2 eV extrapolated to none. The denser mesh is 6×6×6 shifted, with r²SCAN's density held, so VASP warns of its stress and forces, which aren't used. The potential relaxed 68 placings of the pair, and r²SCAN 4 of those: the nearest few, and the potential's lowest. So a lower form, or a bound one further apart, can have been missed. Sites are compared without the correction for images, with a replaced atom going to the bulk. No run with a guest had spin.", "definitions": "A binding energy is the total energy of the two lone guests' cells, less that of the pair's cell and the perfect one, so it's positive where they attract. It's corrected for each cell's elastic energy with its periodic images, by point dipoles in an anisotropic continuum, from r²SCAN's stresses and stiffness in all three methods. Each guest is on the site that r²SCAN found lowest for it alone, of those listed as tried, and may shift in a pair. Only the lowest place of each sort is given, and another, such as a second kind of void, can lie within 0.03 eV. The host lacks only the atoms that the guests replace. No further vacancy, antisite or third guest takes part, and nothing precipitates, though any of those may lie far lower. Spins are collinear, with no spin–orbit coupling. A relaxation volume is that by which the free crystal would swell, and a moment is that in the atom's own sphere. A guest's neighbours are the host's atoms up to 0.35 Å beyond its nearest. A lone guest's offset of under 0.1 Å from its site may only be left from a shaken start.", "lab_check": "Pairs of two substitutional guests narrowly missed one of our marks against measurements. For five first-neighbour pairs of In in Cu and Ag, measured by perturbed angular correlation (tabulated by Baumvol et al., Phys. Rev. B 22, 5115), r²SCAN's mean error is 0.032 eV, or 29% of their mean binding, where the mark was 30%. But its mean error in their differences is 78% of the mean difference, where the mark was 70%. The sign is right in those five, and in five of six others of In in Ag (measured by Sternik and Królas). The sixth, In–Mn, attracts in the lab, while r²SCAN finds next to no binding. No other host, and no non-metal guest, was checked.", "known_errors": "The cell's size is probably the largest error. Going from 108 to 256 atoms moved r²SCAN's binding energy of the closest pair by 0.004 eV (2%) for Al–Al in Cu and 0.005 (10%) for Cu–Cu in Al, but by 0.08 (48%) for Ti–O in Al, whose greatest fell by 0.06 (60%). So one of under about 0.1 eV may be the cell's, even where the methods agree. Relaxing at the coarser settings can leave 0.02 eV, which is 20% of a weak binding of 0.1 eV. In five cases, denser meshes moved r²SCAN's by up to 0.024 eV (at most 14% of a case's largest), and the other two methods', with the shared correction, by up to 0.04 (at most 42%). In two, a higher cutoff with harder datasets moved them by up to 0.008 eV (5%). Those tests moved a lone guest's relaxation volume by up to 1.3 Å³ (20%). A harder search with the same potential, from another seed, found no lower pair in 6 of 6 cases. All these tests were in Al or Cu, but for one of the self-consistent mesh in Mo. Halving the smearing moves a binding energy by 0.005 eV on average (5% of a weak one), and by up to 0.025. No second code has repeated these values.", "host's_volume_per_atom_Å³": {"r²SCAN": 15.85, "PBEsol": 16.19, "RPBE": 16.76}, "lone_guests_in_r²SCAN": {"F": {"site": "off-centre in a vacancy of Al", "other_sites_tried_eV_above_it": {"between the sites": 0.28}, "neighbours_Å": "3 Al at 1.95", "off_its_site_Å": 1.54, "Bader_charge": -1.05, "relaxation_volume_Å³": 2.5, "principal_elastic_dipoles_eV": [-1.5, 3.0, 3.0]}}, "pairs": [{"distance_Å": 2.27, "binding_energy_eV": {"r²SCAN": 1.115, "PBEsol": 0.902, "RPBE": 0.977}, "of_which_the_corrections_eV": {"for_images": 0.003, "r²SCAN's_to_the_densest_mesh": 0.071}, "r²SCAN": {"their_sites'_distance_Å": 2.82, "shared_neighbours": 0, "host's_largest_move_Å": 0.15, "first F": {"neighbours_Å": "2 Al at 1.79", "off_its_site_Å": 1.81, "Bader_charge": -0.97}, "second F": {"neighbours_Å": "2 Al at 1.79", "off_its_site_Å": 1.81, "Bader_charge": -0.97}}}, {"distance_Å": 2.27, "binding_energy_eV": {"r²SCAN": 0.428, "PBEsol": 0.36, "RPBE": 0.344}, "of_which_the_corrections_eV": {"for_images": 0.002, "r²SCAN's_to_the_densest_mesh": 0.072}, "r²SCAN": {"their_sites'_distance_Å": 3.99, "shared_neighbours": 2, "host's_largest_move_Å": 0.22, "first F": {"neighbours_Å": "1 Al at 1.94, 2 Al at 1.97", "off_its_site_Å": 1.5, "Bader_charge": -1.02}, "second F": {"neighbours_Å": "1 Al at 1.94, 2 Al at 1.97", "off_its_site_Å": 1.5, "Bader_charge": -1.02}}}, {"distance_Å": 2.28, "binding_energy_eV": {"r²SCAN": 0.383, "PBEsol": 0.314, "RPBE": 0.294}, "of_which_the_corrections_eV": {"for_images": 0.002, "r²SCAN's_to_the_densest_mesh": 0.07}, "r²SCAN": {"their_sites'_distance_Å": 4.88, "shared_neighbours": 2, "change_in_relaxation_volume_Å³": 0.0, "host's_largest_move_Å": 0.2, "first F": {"neighbours_Å": "1 Al at 1.94, 2 Al at 1.97", "off_its_site_Å": 1.53, "Bader_charge": -1.02}, "second F": {"neighbours_Å": "1 Al at 1.94, 2 Al at 1.97", "off_its_site_Å": 1.53, "Bader_charge": -1.02}}}, {"distance_Å": 2.56, "binding_energy_eV": {"r²SCAN": 0.816, "PBEsol": 0.683, "RPBE": 0.717}, "of_which_the_corrections_eV": {"for_images": 0.001, "r²SCAN's_to_the_densest_mesh": 0.076}, "r²SCAN": {"their_sites'_distance_Å": 2.82, "shared_neighbours": 0, "host's_largest_move_Å": 0.18, "first F": {"neighbours_Å": "1 Al at 1.91, 1 Al at 1.97, 1 Al at 1.99", "off_its_site_Å": 1.54, "Bader_charge": -1.04}, "second F": {"neighbours_Å": "1 Al at 1.83, 1 Al at 1.84", "off_its_site_Å": 1.64, "Bader_charge": -0.98}}}], "greatest_binding_energy_of_these_eV": {"r²SCAN": 1.115, "PBEsol": 0.902, "RPBE": 0.977}, "the_methods'_agreement": {"the_closest_form": "attracts in r²SCAN, PBEsol and RPBE", "each_method's_lowest_form": "attracts in r²SCAN, PBEsol and RPBE", "methods_that_prefer_another_form_than_r²SCAN's_by_over_0.02_eV": "none"}, "pairing_constant": {"about": "The number of pairs over the product of the lone guests' numbers, all three counted per host atom, in a dilute solution at equilibrium. It's summed over the listed forms that bind, each by its number of orientations, and has no vibrational or magnetic entropy, so it's good only to an order of magnitude at best. It's less sure where a lone guest rattles on its site, as F does in Cu, whose 24 orientations could as well count as one. The guests may not move fast enough to reach it.", "log10_at_100_°C": {"r²SCAN": 14.0, "PBEsol": 11.2, "RPBE": 12.2}, "log10_at_400_°C": {"r²SCAN": 7.3, "PBEsol": 5.8, "RPBE": 6.3}}, "atoms_near_r²SCAN's_lowest_pair_Å": "F 0.00 0.00 0.00; F 0.00 0.00 2.27; Al 1.10 1.10 3.16; Al 1.10 1.10 -0.89; Al -1.10 -1.10 3.16; Al -1.10 -1.10 -0.89; Al -0.99 0.99 5.15; Al -0.99 0.99 -2.87; Al 0.99 -0.99 5.15; Al 0.99 -0.99 -2.87; Al -3.00 0.98 3.12; Al -0.98 3.00 3.12; Al 0.98 -3.00 3.12; Al -3.00 0.98 -0.85; Al -0.98 3.00 -0.85; Al 0.98 -3.00 -0.85; Al 3.00 -0.98 3.12; Al 3.00 -0.98 -0.85; Al 1.01 3.03 1.14; Al 3.03 1.01 1.14; Al -1.01 -3.03 1.14; Al -3.03 -1.01 1.14", "doubts": ["Each guest replaces an atom of its own. The two weren't tried in place of a single atom, which may be lower.", "Some of these results are doubtful; see the notes after them."], "notes_on_the_results": {"doubts": ["Alone, F is in effect an interstitial bound to a vacancy, so part of a binding may be to the vacancy.", "r²SCAN's binding energy is still +0.82 eV in the farthest form, so further shells, and the guests' periodic images, may matter too."]}, "run_times": ["a reference's energy against its size, by r²SCAN in VASP (1 atoms): 53 s on 32 vCPUs (AMD EPYC).", "a reference's energy against its size, by PBEsol in VASP (1 atoms): 31 s on 32 vCPUs (AMD EPYC).", "a reference's energy against its size, by RPBE in VASP (1 atoms): 35 s on 32 vCPUs (AMD EPYC).", "a relaxation by r²SCAN at the quick settings, in VASP, 10 runs (108 to 109 atoms): 159 to 914 s each on 32 vCPUs (AMD EPYC, Intel Xeon).", "the strained host, for its stiffness, by r²SCAN in VASP, 6 runs (1 atoms): 191 to 357 s each on 32 vCPUs (AMD EPYC).", "tests of the perfect cell for a distortion and a moment, by r²SCAN in VASP (108 atoms): 1,274 s on 32 vCPUs (AMD EPYC).", "a single point by r²SCAN at the final settings, and on a denser mesh with its density held, in VASP, 7 runs (108 to 109 atoms): 978 to 8,966 s each on 32 vCPUs (AMD EPYC, Intel Xeon).", "a search with the learned potential PET-MAD, 5 runs: 64 to 249 s each on 8 vCPUs (AMD EPYC).", "a single point by PBEsol at the final settings, in VASP, 6 runs (108 atoms): 220 to 4,361 s each on 32 vCPUs (AMD EPYC, Intel Xeon).", "a single point by RPBE at the final settings, in VASP, 6 runs (108 atoms): 363 to 5,983 s each on 32 vCPUs (AMD EPYC, Intel Xeon)."]}